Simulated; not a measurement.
{"material": "amorphous Si₈₄Ca₁₆ oxynitride with 18% N", "nominal_atomic_percent": {"Ca": 5.95, "N": 11.3, "O": 51.49, "Si": 31.25}, "how_its_cells_were_made": "The learned potential PET-MAD-S 1.6 cooled 6 melts of about 101 atoms (starting temperature 3800 to 4400 K) at 83 to 96 K/ps, with its pressure corrected to DFT's, to 45% of their starting temperature, and then to 300 K in a few ps. VASP, in r²SCAN+rVV10 without spin, then relaxed each glass's atoms and volume at 0 K. Springs kept the hot anions from pairing. So fast a quench leaves more disorder than a real glass has, and the composition may really crystallise or unmix.", "cell": "Number 6 of 6. One cell's values scatter about the glass's.", "atoms_in_the_cell": {"Ca": 6, "N": 10, "O": 51, "Si": 30}, "structure": {"method": "A learned potential's quench, last relaxed in r²SCAN+rVV10 by our DFT code.", "cubic_cell_side_angstrom": 10.794, "positions_angstrom": {"Ca": [[8.13, 10.15, 1.42], [7.95, 6.83, 6.93], [2.83, 1.23, 3.21], [5.38, 5.38, 1.31], [9.23, 2.02, 3.95], [3.99, 7.65, 7.57]], "N": [[1.46, 4.95, 0.58], [10.72, 4.83, 8.96], [4.42, 7.81, 9.83], [5.6, 5.88, 7.44], [1.24, 5.53, 3.58], [1.54, 2.9, 2.25], [6.08, 2.91, 1.14], [1.8, 2.33, 10.23], [1.44, 1.09, 5.38], [2.61, 0.72, 7.99]], "O": [[8.76, 2.73, 9.31], [9.33, 7.7, 8.22], [9.15, 5.18, 3.85], [9.3, 4.81, 0.1], [5.9, 3.78, 9.32], [3.79, 10.01, 3.75], [9.2, 1.53, 6.05], [6.35, 9.33, 3.35], [4.12, 5.78, 5.12], [6.46, 6.22, 10.04], [2.08, 8.28, 0.45], [10.42, 6.36, 5.67], [3.94, 3.83, 0.18], [2.79, 3.33, 5.17], [2.61, 4.58, 8.94], [1.69, 5.55, 6.86], [1.39, 0.4, 1.58], [3.38, 10.28, 10.25], [2.05, 7.38, 5.24], [4.82, 2.53, 3.65], [6.93, 6.03, 2.55], [0.11, 3.68, 5.13], [8.33, 9.99, 5.11], [4.4, 8.91, 1.47], [3.38, 7.64, 3.46], [1.31, 9.43, 3.59], [6.86, 8.66, 0.34], [0.27, 9.31, 9.57], [7.99, 5.0, 8.39], [6.63, 8.36, 8.45], [7.3, 1.45, 3.15], [10.63, 7.02, 10.78], [10.08, 9.99, 7.11], [7.54, 10.73, 7.45], [1.24, 2.98, 7.42], [7.89, 7.52, 4.56], [10.56, 9.12, 1.39], [5.09, 0.54, 2.06], [10.22, 1.94, 0.58], [10.69, 1.12, 8.89], [4.11, 1.13, 5.77], [6.16, 8.92, 6.05], [5.25, 3.54, 6.1], [2.84, 9.56, 5.92], [4.93, 10.25, 8.02], [9.91, 0.17, 2.97], [8.53, 0.23, 10.29], [6.86, 5.31, 5.15], [4.75, 1.57, 9.68], [1.0, 8.03, 7.5], [3.38, 5.15, 2.64]], "Si": [[2.68, 0.38, 6.26], [1.37, 1.65, 8.7], [0.53, 8.45, 0.12], [4.95, 9.82, 2.64], [5.95, 1.93, 2.47], [7.16, 8.99, 4.72], [4.31, 2.63, 5.19], [5.41, 5.16, 5.94], [9.1, 4.28, 9.34], [0.0, 5.46, 10.62], [6.37, 9.67, 7.55], [1.34, 2.7, 5.66], [9.47, 1.42, 9.98], [0.99, 6.93, 6.35], [5.26, 2.87, 10.51], [1.84, 4.55, 2.26], [3.96, 0.34, 9.03], [3.59, 8.78, 0.08], [6.12, 7.87, 10.0], [10.64, 5.2, 4.49], [0.99, 1.92, 0.98], [10.44, 8.8, 8.15], [2.66, 8.87, 4.35], [8.86, 0.06, 6.44], [2.46, 3.91, 10.42], [6.36, 5.2, 8.77], [1.29, 4.55, 8.04], [2.93, 6.15, 3.96], [7.68, 6.0, 3.9], [0.38, 10.18, 2.48]]}}, "density": {"method": "The volume that VASP's r²SCAN+rVV10 gave after the learned potential's quench.", "known_error": "It was 4% from the measured density (root mean square) in 45 oxide glasses and dense films.", "g_per_cm3": 2.69}, "thermal_conductivity": {"method": "Calculated by the harmonic theory of Allen and Feldman, in r²SCAN+rVV10 without spin, by our plane-wave PAW DFT code. That relaxed the cell's atoms again at its volume, to 0.003 eV/Å, and found its force constants by perturbation theory, at 500 eV and Γ. They were interpolated to 4×4×4 wavevectors, with the long-ranged forces of the Born charges. A mode's diffusivity sums its couplings to the others by the heat flux, and we gave that sum's delta function a Gaussian's standard deviation of 1.5 meV, which is four spacings of the lower half of the modes. The modes have Bose–Einstein statistics, and the structure is frozen at every temperature. Anharmonicity, the long free paths of sound waves, any electrons' heat and a film's interfaces are left out.", "known_error": "It usually reads low, and it failed its check on films. For about 55 bulk oxide glasses at room temperature, it gave a median 0.8 of the measured value, and 0.65 to 1.1 for eight in ten. About a quarter of those were measured as diffusivities, which we multiplied by our own heat capacities. For 19 oxide and nitride films the median was 0.8 too, but that range was 0.5 to 1.6, and it predicted the changes between one laboratory's films no better than assuming none. In–Zn and In–Ga–Zn oxides read 0.45 to 0.75, and no oxide of Hf or Zr could be checked. Other temperatures are nearly unchecked, and the cold values can be much lower still, as Si₃N₄'s was at 100 K.", "at_300_k_w_per_m_k": 0.927, "along_x_y_and_z_at_300_k_w_per_m_k": [0.837, 0.996, 0.949], "by_temperature_w_per_m_k": {"100 K": 0.44, "150 K": 0.627, "200 K": 0.759, "250 K": 0.855, "300 K": 0.927, "400 K": 1.03, "500 K": 1.09, "600 K": 1.13}}, "dielectric_response": {"method": "Perturbation theory in r²SCAN+rVV10 by our DFT code, on a shifted 2×2×2 mesh, with the ions' part from the harmonic modes at Γ. One soft mode can dominate that part in a cell.", "known_error": "These weren't themselves checked against measurements. In 356 oxide cells both constants were a median 2% above those of a method in VASP, whose static constant erred by about 25% against measured oxides. That one was 1.6 to 1.8 times too high for five of nine films with much La or Zr, and only 0.4 to 0.6 of the four highest measured constants, those of Nb₂O₅, SrTa₂O₆, LaLuO₃ and a bismuth borate.", "electronic_dielectric_constant": 2.7, "static_dielectric_constant": 7.57, "mean_born_charges_e": {"Ca": 2.38, "N": -2.05, "O": -1.76, "Si": 3.2}}, "run_times": ["r²SCAN+rVV10 relaxation, perturbation theory with a field and Allen–Feldman sums in our DFT code (97 atoms): 337 s on 16 vCPUs (AMD EPYC)."]}